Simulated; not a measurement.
{"formula": "Li2B4O7", "space_group": "I4_1cd", "property": "the elastic constants, and the bulk, shear and Young's moduli", "method": {"name": "small strains, starting from the crystal as relaxed in r²SCAN", "program": "VASP 6.6.1", "run_in": "r²SCAN", "as_run": ["VASP strained the relaxed crystal, in r²SCAN."], "by_quantity": ["bulk modulus: r²SCAN, Hill's mean"], "in_general": "The cell is strained slightly along each independent direction, its atoms are relaxed, and the elastic constants are read from the stresses, in the ground state's own method and magnetic order. The moduli are Hill's means for a dense polycrystal at 0 K. They say how a perfect crystal gives at first, and nothing of when it yields or breaks. Our DFT code, VASP or ABINIT gives the forces and stresses, and our own scripts fit the constants to them. Outside our DFT code they also relax the atoms, and they correct VASP's stress for its cutoff."}, "notes": ["VASP strained the relaxed crystal, in r²SCAN."], "values": {"bulk_modulus_in_GPa": 43, "shear_modulus_in_GPa": 46, "Young's_modulus_in_GPa": 101}, "structure": {"cell": {"a": 9.439, "c": 10.489}, "sites": [["Li", "16b", 0.157, 0.1726, 0], ["B", "16b", 0.0521, 0.1128, 0.7414], ["B", "16b", 0.0854, 0.3316, 0.61], ["O", "8a", 0, 0, 0.1621], ["O", "16b", 0.0579, 0.3435, 0.0894], ["O", "16b", 0.0689, 0.1778, 0.3143], ["O", "16b", 0.1362, 0.2195, 0.6762]], "relaxed_in": "r²SCAN", "starting_structure": "a measured one from the Crystallography Open Database"}, "notes_on_the_results": {"notes": ["Elastic constants in GPa (atoms relaxed under strains of about 1%, x along a and y in the plane of a and b): C₁₁ = 129, C₁₂ = −3.5, C₁₃ = 27.1, C₃₃ = 48.4, C₄₄ = 57.7, C₆₆ = 58.4.", "A polycrystal, by Hill's mean: bulk modulus 42.9 GPa, shear modulus 45.8 GPa, Young's modulus 101 GPa, Poisson's ratio 0.11."]}, "run_times": {"this_calculation": ["The learned potential PET-OMat, finite-difference Hessian to precondition DFT's relaxation, 5 runs (52 atoms): 13 to 43 s each on 4 vCPUs (AMD EPYC), summing to 2.6 min.", "VASP, r²SCAN relaxation in a fixed cell for the elastic constants, 5 runs (52 atoms, 45 k-points): from 15 min (4 steps) to 60 min (9 steps) on 16 vCPUs, summing to 3.3 h.", "Together these used 52 vCPU-hours."]}}